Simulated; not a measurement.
{"formula": "W3Mo3B4", "space_group": "Amm2", "property": "electric field gradients and quadrupole couplings", "method": {"name": "r²SCAN", "program": "dft", "known_error": "In our tests on 74 crystals, 83 quadrupole couplings of various elements lay typically 10% from the measured ones, and within 25% four times in five, though small ones can be far off."}, "notes": ["The gradients are for atoms at rest. Vzz is the tensor's principal value of largest size. A coupling is the size of eQVzz/h, for the isotope's tabulated quadrupole moment Q (Stone, IAEA, INDC(NDS)-0833, 2021). A site's number counts its element's sites in the structure's order.", "Spin–orbit coupling is left out, which can move the gradients at and beside W. In our tests it moved some heavy elements' by next to nothing, and Bi's in Bi₂Se₃ by over half.", "We haven't compared a gradient at W1 and W2 with measurement, so the known error doesn't cover it."], "values": {"sites": {"W1": {"Vzz_1e21_V_per_m2": -7.47, "asymmetry": 0.13}, "W2": {"Vzz_1e21_V_per_m2": -1.81, "asymmetry": 0.14}, "Mo1": {"Vzz_1e21_V_per_m2": -2.74, "asymmetry": 0.19, "isotope": "95Mo", "quadrupole_coupling_size_MHz": 1.46, "highest_NQR_line_MHz": 0.434}, "Mo2": {"Vzz_1e21_V_per_m2": -3.26, "asymmetry": 0.06, "isotope": "95Mo", "quadrupole_coupling_size_MHz": 1.73, "highest_NQR_line_MHz": 0.519}, "B1": {"Vzz_1e21_V_per_m2": 0.37, "asymmetry": 0.76, "Vzz_axis": "along c (towards a neighbouring B)", "isotope": "11B", "quadrupole_coupling_size_MHz": 0.366, "highest_NQR_line_MHz": 0.2}, "B2": {"Vzz_1e21_V_per_m2": 0.34, "asymmetry": 0.65, "Vzz_axis": "along c (towards a neighbouring B)", "isotope": "11B", "quadrupole_coupling_size_MHz": 0.334, "highest_NQR_line_MHz": 0.178}, "B3": {"Vzz_1e21_V_per_m2": 0.38, "asymmetry": 0.67, "Vzz_axis": "along b (towards a neighbouring B)", "isotope": "11B", "quadrupole_coupling_size_MHz": 0.378, "highest_NQR_line_MHz": 0.202}}}, "structure": {"cell": {"a": 3.15, "b": 8.524, "c": 8.515}, "sites": [["W", "2a", 0, 0, 0], ["W", "4e", 0.5, 0.2496, 0.4223], ["Mo", "2a", 0, 0, 0.3429], ["Mo", "4d", 0, 0.171, 0.6726], ["B", "2b", 0.5, 0, 0.5582], ["B", "2b", 0.5, 0, 0.7881], ["B", "4e", 0.5, 0.1145, 0.1715]], "relaxed_in": "r²SCAN", "starting_structure": "a calculated one from the Alexandria database"}, "ground_state": {"method": "r²SCAN", "program": "dft", "energy_above_hull_meV_per_atom": 51, "magnetic_order": "none"}, "notes_on_the_results": {"notes": ["By Löwdin's projections, B1's p orbital along the axis of Vzz holds 0.83 electrons, and the two across it 0.91 each on average; B2's p orbital along the axis of Vzz holds 0.85 electrons, and the two across it 0.92 each on average; B3's p orbital along the axis of Vzz holds 0.84 electrons, and the two across it 0.92 each on average. These counts move charge from anions to cations, so they compare only between sites with like neighbours, and to about 0.03 electron. In our tests an imbalance of under 0.2 electron followed the gradient poorly.", "At W1, W2, Mo1 and Mo2, a coarser mesh of k-points may change the gradient by up to a quarter, or by 0.04 × 10²¹ V/m² where it is small."]}, "run_times": {"this_property": ["r²SCAN single point with electric field gradients, 2 runs (10 atoms): 19 s (1,620 k-points) and 37 s (3,332 k-points) on 16 vCPUs (AMD EPYC).", "r²SCAN single point (10 atoms, 704 k-points): 38 s on 4 vCPUs (AMD EPYC).", "Together these used 17 vCPU-minutes."]}}